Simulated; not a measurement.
{"series": "Core levels after adsorption of compounds of Zr on Mo(110), with half a layer of O in threefold hollows (2×1)", "what_changes": "the ligands", "about": "These values are gathered from the members' own records, and the series may have further members that aren't given here. A pair of members is compared in the methods that have both. The methods disagree on it if two put it in opposite orders, each by more than any stated margin, and it's otherwise too close to tell if one is within that margin. Signs are counted likewise. A percentage is null where the mean size is within the margin. Agreement between methods doesn't show that they're right.", "quantities": [{"quantity": "Zr 3d5/2 binding energy from the Fermi level, in eV", "methods_and_checks": ["Plane-wave PAW DFT in VASP 6.6.1, as the difference of total energies with and without a core hole, corrected on a surface for the hole's periodic images. Each functional takes the same structure, which r²SCAN+rVV10 in our DFT code relaxed, mostly from a learned potential's proposal. Each element's binding energies are tied to one measured line, so the functionals' agreement on their size shows little, and it's their changes between members that test them. The runs have a frozen core, and on our test molecules r²SCAN's 2p shifts of Al, Si, P and S were on average 6 to 7% larger than all-electron PySCF's, by up to 0.6 eV, and some metals' were off by as large a share or more. A small shift whose initial- and final-state parts nearly cancel can be off by a larger one. A member with unlike atoms of an element gives the sort that its note names. Unless the quantity names an element, that atom can be of another element from one member to the next, as the one that binds comes first. Outside metals each face has its own zero, its vacuum level, so a change of binding energy between faces includes that of their potentials, and spectra wouldn't show it as it stands. Members can differ in their site and coverage, and their own records have the known errors."], "members": [{"member": "Zr(NMe2)4", "note": "3d5/2 of Zr in Zr(NMe2)4, bonded to 4 N, and to 2 O of the surface; its own record has a doubt; its sort is unchecked against measurements", "r²SCAN": 180.82, "RPBE": 180.65, "PBEsol": 180.5}, {"member": "ZrCp(NMe2)3", "note": "3d5/2 of Zr in ZrCp(NMe2)3, bonded to 3 N and 5 C, and to 2 O of the surface; its sort is unchecked against measurements", "r²SCAN": 181.0, "RPBE": 180.84, "PBEsol": 180.75}], "agreement": {"margin": 0.1, "all methods": {"on_each_member's_sign": {"agree": 2, "disagree": 0}, "on_each_pair's_order": {"agree": 1, "disagree": 0}}, "RPBE against r²SCAN": {"on_each_member's_sign": {"agree": 2, "disagree": 0}, "on_each_pair's_order": {"agree": 1, "disagree": 0}, "mean_difference": -0.165, "mean_absolute_difference_as_percent_of_the_mean_size": 0.1, "mean_absolute_difference_in_changes_between_members_as_percent_of_their_mean_size": 5.6}, "PBEsol against r²SCAN": {"on_each_member's_sign": {"agree": 2, "disagree": 0}, "on_each_pair's_order": {"agree": 1, "disagree": 0}, "mean_difference": -0.285, "mean_absolute_difference_as_percent_of_the_mean_size": 0.2, "mean_absolute_difference_in_changes_between_members_as_percent_of_their_mean_size": 38.9}}}, {"quantity": "shift of the named atom's line from the free molecule's, in eV", "methods_and_checks": ["Plane-wave PAW DFT in VASP 6.6.1, as the difference of total energies with and without a core hole, corrected on a surface for the hole's periodic images. Each functional takes the same structure, which r²SCAN+rVV10 in our DFT code relaxed, mostly from a learned potential's proposal. Each element's binding energies are tied to one measured line, so the functionals' agreement on their size shows little, and it's their changes between members that test them. The runs have a frozen core, and on our test molecules r²SCAN's 2p shifts of Al, Si, P and S were on average 6 to 7% larger than all-electron PySCF's, by up to 0.6 eV, and some metals' were off by as large a share or more. A small shift whose initial- and final-state parts nearly cancel can be off by a larger one. A member with unlike atoms of an element gives the sort that its note names. Unless the quantity names an element, that atom can be of another element from one member to the next, as the one that binds comes first. Outside metals each face has its own zero, its vacuum level, so a change of binding energy between faces includes that of their potentials, and spectra wouldn't show it as it stands. Members can differ in their site and coverage, and their own records have the known errors."], "members": [{"member": "Zr(NMe2)4", "note": "3d5/2 of Zr in Zr(NMe2)4, bonded to 4 N, and to 2 O of the surface; counted from free Zr(NMe2)4's Zr bonded to 4 N; its own record has a doubt; its sort is unchecked against measurements", "r²SCAN": 0.7, "RPBE": 0.52, "PBEsol": 0.73}, {"member": "ZrCp(NMe2)3", "note": "3d5/2 of Zr in ZrCp(NMe2)3, bonded to 3 N and 5 C, and to 2 O of the surface; counted from free ZrCp(NMe2)3's Zr bonded to 3 N and 5 C; its sort is unchecked against measurements", "r²SCAN": 0.64, "RPBE": 0.49, "PBEsol": 0.72}], "agreement": {"margin": 0.1, "all methods": {"on_each_member's_sign": {"agree": 2, "disagree": 0}, "on_each_pair's_order": {"agree": 0, "disagree": 0, "too_close_to_tell": 1}}, "RPBE against r²SCAN": {"on_each_member's_sign": {"agree": 2, "disagree": 0}, "on_each_pair's_order": {"agree": 0, "disagree": 0, "too_close_to_tell": 1}, "mean_difference": -0.165, "mean_absolute_difference_as_percent_of_the_mean_size": 24.6, "mean_absolute_difference_in_changes_between_members_as_percent_of_their_mean_size": null}, "PBEsol against r²SCAN": {"on_each_member's_sign": {"agree": 2, "disagree": 0}, "on_each_pair's_order": {"agree": 0, "disagree": 0, "too_close_to_tell": 1}, "mean_difference": 0.055, "mean_absolute_difference_as_percent_of_the_mean_size": 8.2, "mean_absolute_difference_in_changes_between_members_as_percent_of_their_mean_size": null}}}, {"quantity": "N 1s binding energy from the Fermi level, in eV", "methods_and_checks": ["Plane-wave PAW DFT in VASP 6.6.1, as the difference of total energies with and without a core hole, corrected on a surface for the hole's periodic images. Each functional takes the same structure, which r²SCAN+rVV10 in our DFT code relaxed, mostly from a learned potential's proposal. Each element's binding energies are tied to one measured line, so the functionals' agreement on their size shows little, and it's their changes between members that test them. The runs have a frozen core, and on our test molecules r²SCAN's 2p shifts of Al, Si, P and S were on average 6 to 7% larger than all-electron PySCF's, by up to 0.6 eV, and some metals' were off by as large a share or more. A small shift whose initial- and final-state parts nearly cancel can be off by a larger one. A member with unlike atoms of an element gives the sort that its note names. Unless the quantity names an element, that atom can be of another element from one member to the next, as the one that binds comes first. Outside metals each face has its own zero, its vacuum level, so a change of binding energy between faces includes that of their potentials, and spectra wouldn't show it as it stands. Members can differ in their site and coverage, and their own records have the known errors."], "members": [{"member": "Zr(NMe2)4", "note": "1s of N in Zr(NMe2)4, bonded to 2 C and Zr, and to 2 Mo of the surface; its own record has a doubt; its sort is unchecked against measurements", "r²SCAN": 398.45, "RPBE": 398.5, "PBEsol": 398.66}, {"member": "ZrCp(NMe2)3", "note": "1s of N in ZrCp(NMe2)3, bonded to 2 C and Zr, and to Mo of the surface; its sort is unchecked against measurements", "r²SCAN": 397.89, "RPBE": 397.94, "PBEsol": 398.11}], "agreement": {"margin": 0.1, "all methods": {"on_each_member's_sign": {"agree": 2, "disagree": 0}, "on_each_pair's_order": {"agree": 1, "disagree": 0}}, "RPBE against r²SCAN": {"on_each_member's_sign": {"agree": 2, "disagree": 0}, "on_each_pair's_order": {"agree": 1, "disagree": 0}, "mean_difference": 0.05, "mean_absolute_difference_as_percent_of_the_mean_size": 0.0, "mean_absolute_difference_in_changes_between_members_as_percent_of_their_mean_size": 0.0}, "PBEsol against r²SCAN": {"on_each_member's_sign": {"agree": 2, "disagree": 0}, "on_each_pair's_order": {"agree": 1, "disagree": 0}, "mean_difference": 0.215, "mean_absolute_difference_as_percent_of_the_mean_size": 0.1, "mean_absolute_difference_in_changes_between_members_as_percent_of_their_mean_size": 1.8}}}, {"quantity": "C 1s binding energy from the Fermi level, in eV", "methods_and_checks": ["Plane-wave PAW DFT in VASP 6.6.1, as the difference of total energies with and without a core hole, corrected on a surface for the hole's periodic images. Each functional takes the same structure, which r²SCAN+rVV10 in our DFT code relaxed, mostly from a learned potential's proposal. Each element's binding energies are tied to one measured line, so the functionals' agreement on their size shows little, and it's their changes between members that test them. The runs have a frozen core, and on our test molecules r²SCAN's 2p shifts of Al, Si, P and S were on average 6 to 7% larger than all-electron PySCF's, by up to 0.6 eV, and some metals' were off by as large a share or more. A small shift whose initial- and final-state parts nearly cancel can be off by a larger one. A member with unlike atoms of an element gives the sort that its note names. Unless the quantity names an element, that atom can be of another element from one member to the next, as the one that binds comes first. Outside metals each face has its own zero, its vacuum level, so a change of binding energy between faces includes that of their potentials, and spectra wouldn't show it as it stands. Members can differ in their site and coverage, and their own records have the known errors."], "members": [{"member": "Zr(NMe2)4", "note": "1s of C in Zr(NMe2)4, bonded to 3 H and N; its own record has a doubt; its sort is unchecked against measurements", "r²SCAN": 285.27, "RPBE": 285.26, "PBEsol": 285.2}, {"member": "ZrCp(NMe2)3", "note": "1s of C in ZrCp(NMe2)3, bonded to 3 H and N; its sort is unchecked against measurements", "r²SCAN": 285.23, "RPBE": 285.22, "PBEsol": 285.18}], "agreement": {"margin": 0.1, "all methods": {"on_each_member's_sign": {"agree": 2, "disagree": 0}, "on_each_pair's_order": {"agree": 0, "disagree": 0, "too_close_to_tell": 1}}, "RPBE against r²SCAN": {"on_each_member's_sign": {"agree": 2, "disagree": 0}, "on_each_pair's_order": {"agree": 0, "disagree": 0, "too_close_to_tell": 1}, "mean_difference": -0.01, "mean_absolute_difference_as_percent_of_the_mean_size": 0.0, "mean_absolute_difference_in_changes_between_members_as_percent_of_their_mean_size": null}, "PBEsol against r²SCAN": {"on_each_member's_sign": {"agree": 2, "disagree": 0}, "on_each_pair's_order": {"agree": 0, "disagree": 0, "too_close_to_tell": 1}, "mean_difference": -0.06, "mean_absolute_difference_as_percent_of_the_mean_size": 0.0, "mean_absolute_difference_in_changes_between_members_as_percent_of_their_mean_size": null}}}, {"quantity": "shift from the substrate's own line, of a surface atom that the species has changed, in eV", "methods_and_checks": ["Plane-wave PAW DFT in VASP 6.6.1, as the difference of total energies with and without a core hole, corrected on a surface for the hole's periodic images. Each functional takes the same structure, which r²SCAN+rVV10 in our DFT code relaxed, mostly from a learned potential's proposal. Each element's binding energies are tied to one measured line, so the functionals' agreement on their size shows little, and it's their changes between members that test them. The runs have a frozen core, and on our test molecules r²SCAN's 2p shifts of Al, Si, P and S were on average 6 to 7% larger than all-electron PySCF's, by up to 0.6 eV, and some metals' were off by as large a share or more. A small shift whose initial- and final-state parts nearly cancel can be off by a larger one. A member with unlike atoms of an element gives the sort that its note names. Unless the quantity names an element, that atom can be of another element from one member to the next, as the one that binds comes first. Outside metals each face has its own zero, its vacuum level, so a change of binding energy between faces includes that of their potentials, and spectra wouldn't show it as it stands. Members can differ in their site and coverage, and their own records have the known errors."], "members": [{"member": "Zr(NMe2)4", "note": "3d5/2 of surface Mo bonded to O and 10 Mo, and to N of the species; its own record has a doubt; its sort is unchecked against measurements", "r²SCAN": 0.29, "RPBE": 0.24, "PBEsol": 0.24}, {"member": "ZrCp(NMe2)3", "note": "3d5/2 of surface Mo bonded to O and 10 Mo, and to N of the species; its sort is unchecked against measurements", "r²SCAN": 0.11, "RPBE": 0.09, "PBEsol": 0.1}], "agreement": {"margin": 0.1, "all methods": {"on_each_member's_sign": {"agree": 1, "disagree": 0, "too_close_to_tell": 1}, "on_each_pair's_order": {"agree": 1, "disagree": 0}}, "RPBE against r²SCAN": {"on_each_member's_sign": {"agree": 1, "disagree": 0, "too_close_to_tell": 1}, "on_each_pair's_order": {"agree": 1, "disagree": 0}, "mean_difference": -0.035, "mean_absolute_difference_as_percent_of_the_mean_size": 17.5, "mean_absolute_difference_in_changes_between_members_as_percent_of_their_mean_size": 16.7}, "PBEsol against r²SCAN": {"on_each_member's_sign": {"agree": 1, "disagree": 0, "too_close_to_tell": 1}, "on_each_pair's_order": {"agree": 1, "disagree": 0}, "mean_difference": -0.03, "mean_absolute_difference_as_percent_of_the_mean_size": 15.0, "mean_absolute_difference_in_changes_between_members_as_percent_of_their_mean_size": 22.2}}}]}